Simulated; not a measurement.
{"material": "amorphous Ga₀.₇P₀.₃O₁.₈ on Si", "family": "amorphous insulators on silicon, germanium and other cubic channels", "design": {"channel": "Si", "host": "Ga", "guest": "P", "share": 0.3, "nitrogen": 0}, "what": "one cell of amorphous Ga₀.₇P₀.₃O₁.₈", "formula": "Ga28O72P12", "method": "Quenched from the melt with the learned potential PET-MAD, which also gave the vibrations, and relaxed with its cell in r²SCAN (our DFT code). The gap with vibrations is from one snapshot, so its difference from the gap at rest is noisy. A gap is at Γ. It passes over one filled level for every 20 anions, and up to as many empty ones that are spread over fewer than ten atoms. The optical permittivity is from r²SCAN in VASP.", "check_against_measurements": {"summary": "This method failed its check, against internal photoemission from one group on 12 channels and photoemission from seven groups on silicon. Between channels, a change in the insulator's conduction edge over the channel's valence edge was 0.68 eV off (root mean square), where 0.5 was allowed and predicting no change gives 0.70. A change of insulator was 0.69 eV off for electrons, against 0.64, and 0.87 for holes, against 0.92. Without silica, both were about twice as far off as predicting no change. Against internal photoemission, the conduction edges of insulators other than silica lay 0.5 eV too low on silicon, on average, and 0.5 eV too high on germanium. Barriers for holes were 0.7 eV too high on average, and Al₂O₃'s and HfO₂'s on silicon 0.9 to 2.3 eV too high. Nine of the alloy channels weren't compared, SiGe among them. The channel's gap, which the barrier for electrons subtracts, is unchecked, as are the density, the permittivity and the bonds.", "properties": {}}, "caveats": ["By our own rule, a cell is partly crystallised if its cations' strongest Bragg peak is over half a perfect crystal's. Glassy ones have 0.15 to 0.4 of it, and some lie between.", "The hybrid's gaps of these glasses can miss those of real films by about 2 eV either way. Silica's is 9.9 eV against a measured 8.9 (Afanas'ev and Stesmans, 2000)."], "quench_ps": 14.4, "partly_crystallised": false, "density_g_cm3": 3.246, "optical_permittivity_zz": 2.403, "gap_ev": {"r2scan": 3.573, "hse06": 4.757, "dielectric_dependent_pbe0": 7.227, "dielectric_dependent_pbe0_with_vibrations": 6.999}, "cations": {"Ga": {"anions_around": 4.286, "median_bond_angstrom": 1.861}, "P": {"anions_around": 4.0, "median_bond_angstrom": 1.534}}, "largest_force_left_ev_angstrom": 0.047, "structure_from_learned_potential": {"lattice_angstrom": [[12.061, 0.0, 0.0], [0.0, 12.061, 0.0], [0.0, 0.0, 12.061]], "sites_fractional": [["O", 0.2169, 0.9929, 0.8057], ["O", 0.405, 0.9517, 0.9438], ["O", 0.9763, 0.1294, 0.2976], ["Ga", 0.8052, 0.7101, 0.8622], ["O", 0.4853, 0.3277, 0.9644], ["P", 0.1625, 0.2262, 0.0126], ["Ga", 0.5223, 0.9525, 0.4597], ["O", 0.3366, 0.5364, 0.2263], ["P", 0.2348, 0.8659, 0.2187], ["O", 0.4699, 0.7398, 0.9326], ["O", 0.4491, 0.8239, 0.5009], ["O", 0.8044, 0.1727, 0.1819], ["O", 0.8687, 0.3103, 0.3187], ["O", 0.6742, 0.7179, 0.7826], ["O", 0.9351, 0.299, 0.911], ["P", 0.9932, 0.6236, 0.2617], ["Ga", 0.3621, 0.0124, 0.7639], ["P", 0.1156, 0.7429, 0.6716], ["O", 0.8696, 0.8024, 0.9656], ["P", 0.5456, 0.392, 0.8734], ["O", 0.0034, 0.7058, 0.3595], ["Ga", 0.5378, 0.7904, 0.8031], ["Ga", 0.7694, 0.9802, 0.3838], ["Ga", 0.3034, 0.3848, 0.5446], ["O", 0.5168, 0.5042, 0.321], ["O", 0.9275, 0.3993, 0.0915], ["O", 0.9535, 0.6866, 0.1584], ["O", 0.5331, 0.8942, 0.3223], ["Ga", 0.9232, 0.7567, 0.4759], ["O", 0.3539, 0.2438, 0.52], ["O", 0.6959, 0.1526, 0.7832], ["O", 0.7787, 0.6142, 0.9842], ["Ga", 0.9947, 0.184, 0.8237], ["O", 0.7921, 0.1306, 0.3874], ["O", 0.109, 0.6373, 0.7382], ["O", 0.6671, 0.4107, 0.9086], ["P", 0.862, 0.1862, 0.2966], ["O", 0.4309, 0.0701, 0.4401], ["Ga", 0.3806, 0.7806, 0.6266], ["O", 0.4388, 0.8871, 0.7246], ["O", 0.7065, 0.7155, 0.1874], ["Ga", 0.6098, 0.8372, 0.2062], ["O", 0.0812, 0.9192, 0.946], ["O", 0.5655, 0.9028, 0.0753], ["O", 0.1006, 0.5623, 0.2303], ["P", 0.3912, 0.5258, 0.3422], ["Ga", 0.0536, 0.0576, 0.1871], ["Ga", 0.4958, 0.5357, 0.6726], ["Ga", 0.4279, 0.7716, 0.3517], ["O", 0.0827, 0.8431, 0.7534], ["O", 0.7385, 0.9421, 0.2382], ["O", 0.944, 0.9899, 0.1096], ["P", 0.1576, 0.8917, 0.8508], ["O", 0.6693, 0.9575, 0.502], ["Ga", 0.5894, 0.5902, 0.2139], ["Ga", 0.8239, 0.7158, 0.0911], ["O", 0.5503, 0.5471, 0.0698], ["O", 0.2968, 0.8468, 0.3265], ["O", 0.5226, 0.1467, 0.6005], ["O", 0.7843, 0.9074, 0.7358], ["O", 0.6385, 0.5244, 0.632], ["O", 0.8678, 0.6187, 0.7558], ["O", 0.0332, 0.2359, 0.6871], ["O", 0.1146, 0.351, 0.0111], ["Ga", 0.422, 0.1898, 0.9584], ["Ga", 0.0025, 0.5288, 0.7694], ["O", 0.9732, 0.4361, 0.6467], ["O", 0.5425, 0.3374, 0.7601], ["O", 0.4286, 0.1419, 0.8141], ["O", 0.3349, 0.4313, 0.4023], ["O", 0.3765, 0.6347, 0.4079], ["P", 0.5277, 0.9726, 0.9782], ["O", 0.3302, 0.0637, 0.6217], ["Ga", 0.754, 0.0258, 0.8279], ["O", 0.3152, 0.8882, 0.122], ["P", 0.075, 0.3573, 0.6674], ["O", 0.1187, 0.1765, 0.1194], ["O", 0.8733, 0.9028, 0.4689], ["P", 0.9884, 0.3891, 0.9816], ["O", 0.992, 0.5016, 0.925], ["O", 0.3072, 0.6474, 0.0347], ["O", 0.4666, 0.6829, 0.7026], ["O", 0.2885, 0.2303, 0.0184], ["Ga", 0.9298, 0.9511, 0.9585], ["O", 0.1692, 0.7614, 0.1868], ["O", 0.9085, 0.5375, 0.3013], ["Ga", 0.4422, 0.5976, 0.9793], ["O", 0.7735, 0.0019, 0.9821], ["Ga", 0.7382, 0.6265, 0.6639], ["O", 0.238, 0.8001, 0.8821], ["O", 0.5955, 0.9396, 0.8731], ["O", 0.5328, 0.0966, 0.0126], ["O", 0.1237, 0.4066, 0.7737], ["O", 0.1571, 0.964, 0.2387], ["Ga", 0.7703, 0.8816, 0.5932], ["Ga", 0.6912, 0.4999, 0.0271], ["Ga", 0.7933, 0.0318, 0.126], ["Ga", 0.5618, 0.1857, 0.7389], ["O", 0.0297, 0.7506, 0.5819], ["Ga", 0.2286, 0.6218, 0.1661], ["O", 0.2303, 0.7673, 0.6261], ["O", 0.919, 0.0556, 0.8406], ["O", 0.7156, 0.4763, 0.1757], ["O", 0.1539, 0.3577, 0.5677], ["O", 0.501, 0.7169, 0.2249], ["P", 0.4054, 0.1345, 0.5476], ["Ga", 0.3423, 0.8069, 0.9947], ["O", 0.1235, 0.1678, 0.9092], ["O", 0.4847, 0.506, 0.8564], ["Ga", 0.8496, 0.424, 0.2217], ["O", 0.7896, 0.7273, 0.5557], ["O", 0.3694, 0.4715, 0.6421]]}, "structure_after_r2scan": {"lattice_angstrom": [[11.889, 0.173, 0.425], [0.173, 12.142, 0.116], [0.425, 0.116, 12.336]], "sites_fractional": [["O", 0.2188, 0.9876, 0.7835], ["O", 0.397, 0.9543, 0.9533], ["O", 0.9597, 0.1474, 0.2676], ["Ga", 0.8124, 0.6998, 0.8758], ["O", 0.4944, 0.3268, 0.9649], ["P", 0.1625, 0.2156, 0.0063], ["Ga", 0.5219, 0.9545, 0.4513], ["O", 0.333, 0.5352, 0.2346], ["P", 0.2123, 0.8658, 0.2262], ["O", 0.4653, 0.7444, 0.9284], ["O", 0.4331, 0.8377, 0.4957], ["O", 0.7738, 0.1651, 0.1768], ["O", 0.8201, 0.3008, 0.3136], ["O", 0.6864, 0.7228, 0.7974], ["O", 0.9292, 0.2862, 0.9107], ["P", 0.9825, 0.611, 0.2634], ["Ga", 0.3675, 0.027, 0.7547], ["P", 0.125, 0.7362, 0.6702], ["O", 0.8759, 0.7943, 0.9698], ["P", 0.5519, 0.3971, 0.8746], ["O", 0.9995, 0.6645, 0.3729], ["Ga", 0.5456, 0.8014, 0.8048], ["Ga", 0.7736, 0.9563, 0.3674], ["Ga", 0.327, 0.3986, 0.5571], ["O", 0.5099, 0.525, 0.3301], ["O", 0.8988, 0.3842, 0.0855], ["O", 0.9426, 0.6999, 0.1825], ["O", 0.522, 0.9047, 0.3152], ["Ga", 0.9377, 0.7478, 0.4818], ["O", 0.4185, 0.2755, 0.5335], ["O", 0.7019, 0.1631, 0.805], ["O", 0.7854, 0.6085, 0.9973], ["Ga", 0.9994, 0.1742, 0.8251], ["O", 0.7803, 0.1075, 0.3746], ["O", 0.1138, 0.6307, 0.7362], ["O", 0.6711, 0.4226, 0.9064], ["P", 0.8341, 0.1798, 0.2831], ["O", 0.4672, 0.095, 0.4454], ["Ga", 0.3934, 0.7898, 0.6321], ["O", 0.4463, 0.898, 0.7218], ["O", 0.6953, 0.7122, 0.1866], ["Ga", 0.6001, 0.8386, 0.202], ["O", 0.0836, 0.9163, 0.9347], ["O", 0.5605, 0.9002, 0.0719], ["O", 0.0892, 0.5528, 0.2125], ["P", 0.3802, 0.5415, 0.3483], ["Ga", 0.0423, 0.0541, 0.176], ["Ga", 0.5092, 0.5459, 0.6828], ["Ga", 0.409, 0.7887, 0.3496], ["O", 0.0874, 0.8355, 0.751], ["O", 0.7394, 0.9279, 0.2264], ["O", 0.9376, 0.9984, 0.0943], ["P", 0.1626, 0.888, 0.838], ["O", 0.6688, 0.9303, 0.4853], ["Ga", 0.5773, 0.5996, 0.2104], ["Ga", 0.8249, 0.7118, 0.0975], ["O", 0.5434, 0.5581, 0.0691], ["O", 0.2923, 0.8839, 0.3144], ["O", 0.5577, 0.1424, 0.6097], ["O", 0.7729, 0.926, 0.7178], ["O", 0.6573, 0.5268, 0.6517], ["O", 0.878, 0.6124, 0.7665], ["O", 0.0475, 0.2302, 0.6932], ["O", 0.0956, 0.3314, 0.019], ["Ga", 0.4271, 0.1932, 0.9553], ["Ga", 0.012, 0.5193, 0.7745], ["O", 0.9936, 0.4313, 0.6522], ["O", 0.5526, 0.3448, 0.7635], ["O", 0.4366, 0.1448, 0.8148], ["O", 0.3274, 0.4494, 0.4166], ["O", 0.3499, 0.6535, 0.401], ["P", 0.5208, 0.9712, 0.9792], ["O", 0.3507, 0.0966, 0.6215], ["Ga", 0.7586, 0.0284, 0.8248], ["O", 0.2653, 0.8866, 0.111], ["P", 0.0926, 0.3489, 0.6761], ["O", 0.1419, 0.1489, 0.1103], ["O", 0.8814, 0.89, 0.4542], ["P", 0.9742, 0.3737, 0.9814], ["O", 0.9859, 0.4859, 0.9261], ["O", 0.3001, 0.6536, 0.0403], ["O", 0.4908, 0.6975, 0.6996], ["O", 0.2861, 0.2441, 0.9972], ["Ga", 0.9288, 0.9441, 0.9538], ["O", 0.173, 0.747, 0.2342], ["O", 0.8927, 0.5249, 0.2887], ["Ga", 0.4392, 0.6046, 0.9787], ["O", 0.7693, 0.9926, 0.9761], ["Ga", 0.7515, 0.6303, 0.6806], ["O", 0.248, 0.8003, 0.8702], ["O", 0.5923, 0.9411, 0.8727], ["O", 0.5271, 0.0934, 0.0123], ["O", 0.1327, 0.3955, 0.7809], ["O", 0.1103, 0.9443, 0.249], ["Ga", 0.7727, 0.8828, 0.5839], ["Ga", 0.6863, 0.499, 0.0299], ["Ga", 0.7811, 0.0287, 0.1156], ["Ga", 0.5764, 0.193, 0.7435], ["O", 0.0471, 0.7489, 0.5791], ["Ga", 0.2259, 0.6187, 0.1731], ["O", 0.2452, 0.7571, 0.6294], ["O", 0.9239, 0.0467, 0.834], ["O", 0.6952, 0.4756, 0.176], ["O", 0.1846, 0.345, 0.5831], ["O", 0.4842, 0.7286, 0.2224], ["P", 0.4449, 0.1554, 0.5534], ["Ga", 0.3306, 0.8114, 0.9927], ["O", 0.1258, 0.1586, 0.9077], ["O", 0.4828, 0.5089, 0.8603], ["Ga", 0.8262, 0.4172, 0.2196], ["O", 0.804, 0.7277, 0.5708], ["O", 0.3824, 0.4969, 0.642]]}, "run_times": ["r²SCAN and HSE06 on the channel's crystal in our DFT code (8 atoms): 26 s on 16 vCPUs (Intel Xeon).", "melt, quench and vibrations of the glass with PET-MAD, 6 runs (112 atoms): 981 to 3,037 s each on 4 vCPUs (AMD EPYC, Intel Xeon).", "r²SCAN relaxation of the glass in our DFT code, 6 runs (112 atoms): 212 to 988 s each on 16 vCPUs (AMD EPYC, Intel Xeon).", "levels of the glass in our DFT code, once with HSE06 and twice with dielectric-dependent PBE0, 6 runs (112 atoms): 324 to 990 s each on 16 vCPUs (AMD EPYC, Intel Xeon).", "melt and quench of the insulator on the channel with PET-MAD, 10 runs (233 atoms): 658 to 1,664 s each on 16 vCPUs (AMD EPYC, Intel Xeon).", "r²SCAN relaxation of the stack in our DFT code, 10 runs (233 atoms): 128 to 502 s each on 16 vCPUs (AMD EPYC, Intel Xeon)."]}